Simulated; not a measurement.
{"formula": "Ba8Bi4O17", "space_group": "Cm", "property": "electric field gradients and quadrupole couplings", "method": {"name": "r²SCAN", "program": "dft", "known_error": "In our tests on 74 crystals, 83 quadrupole couplings of various elements lay typically 10% from the measured ones, and within 25% four times in five, though small ones can be far off."}, "notes": ["The gradients are for atoms at rest. Vzz is the tensor's principal value of largest size. A coupling is the size of eQVzz/h, for the isotope's tabulated quadrupole moment Q (Stone, IAEA, INDC(NDS)-0833, 2021, and for Bi arXiv:2503.19488). A site's number counts its element's sites in the structure's order. The gradients are calculated with harder PAW data than usual, which can change the gradients at elements other than Bi by about a tenth.", "Spin–orbit coupling is left out, which can move the gradients at and beside Bi. In our tests it moved some heavy elements' by next to nothing, and Bi's in Bi₂Se₃ by over half.", "The remaining notes are on the crystal's structure and ground state.", "The gap in r²SCAN is typically 20 to 30% too narrow, by our tests."], "caution": "Some of these results are doubtful; see the notes after them.", "values": {"sites": {"Ba1": {"Vzz_1e21_V_per_m2": 20.1, "asymmetry": 0.24, "isotope": "137Ba", "quadrupole_coupling_size_MHz": 115, "highest_NQR_line_MHz": 57.9}, "Ba2": {"Vzz_1e21_V_per_m2": 17.1, "asymmetry": 0.35, "isotope": "137Ba", "quadrupole_coupling_size_MHz": 97.5, "highest_NQR_line_MHz": 49.7}, "Ba3": {"Vzz_1e21_V_per_m2": 14.6, "asymmetry": 0.89, "isotope": "137Ba", "quadrupole_coupling_size_MHz": 83.2, "highest_NQR_line_MHz": 46.8}, "Ba4": {"Vzz_1e21_V_per_m2": -7.55, "asymmetry": 0.27, "isotope": "137Ba", "quadrupole_coupling_size_MHz": 43.1, "highest_NQR_line_MHz": 21.8}, "Ba5": {"Vzz_1e21_V_per_m2": -9.57, "asymmetry": 0.54, "isotope": "137Ba", "quadrupole_coupling_size_MHz": 54.6, "highest_NQR_line_MHz": 28.6}, "Bi1": {"Vzz_1e21_V_per_m2": 19.2, "asymmetry": 0.22, "Vzz_axis": "along b (towards a neighbouring O)", "isotope": "209Bi", "quadrupole_coupling_size_MHz": 196, "highest_NQR_line_MHz": 32.6}, "Bi2": {"Vzz_1e21_V_per_m2": -5.01, "asymmetry": 0.35, "Vzz_axis": "at 15° to its shortest bond (to O)", "isotope": "209Bi", "quadrupole_coupling_size_MHz": 51.2, "highest_NQR_line_MHz": 8.44}, "Bi3": {"Vzz_1e21_V_per_m2": 15.8, "asymmetry": 0.95, "Vzz_axis": "towards a neighbouring O", "isotope": "209Bi", "quadrupole_coupling_size_MHz": 162, "highest_NQR_line_MHz": 24.9}, "Bi4": {"Vzz_1e21_V_per_m2": -20.5, "asymmetry": 0.64, "Vzz_axis": "along b (towards a neighbouring O)", "isotope": "209Bi", "quadrupole_coupling_size_MHz": 209, "highest_NQR_line_MHz": 33.6}, "O1": {"Vzz_1e21_V_per_m2": 8.0, "asymmetry": 0.13, "isotope": "17O", "quadrupole_coupling_size_MHz": 4.95, "highest_NQR_line_MHz": 1.48}, "O2": {"Vzz_1e21_V_per_m2": 7.93, "asymmetry": 0.25, "isotope": "17O", "quadrupole_coupling_size_MHz": 4.91, "highest_NQR_line_MHz": 1.45}, "O3": {"Vzz_1e21_V_per_m2": 8.48, "asymmetry": 0.06, "isotope": "17O", "quadrupole_coupling_size_MHz": 5.25, "highest_NQR_line_MHz": 1.57}, "O4": {"Vzz_1e21_V_per_m2": 9.32, "asymmetry": 0.05, "isotope": "17O", "quadrupole_coupling_size_MHz": 5.77, "highest_NQR_line_MHz": 1.73}, "O5": {"Vzz_1e21_V_per_m2": 9.71, "asymmetry": 0.13, "isotope": "17O", "quadrupole_coupling_size_MHz": 6.01, "highest_NQR_line_MHz": 1.8}, "O6": {"Vzz_1e21_V_per_m2": 11.0, "asymmetry": 0.02, "isotope": "17O", "quadrupole_coupling_size_MHz": 6.83, "highest_NQR_line_MHz": 2.05}, "O7": {"Vzz_1e21_V_per_m2": 13.1, "asymmetry": 0.34, "isotope": "17O", "quadrupole_coupling_size_MHz": 8.1, "highest_NQR_line_MHz": 2.38}, "O8": {"Vzz_1e21_V_per_m2": 9.27, "asymmetry": 0.07, "isotope": "17O", "quadrupole_coupling_size_MHz": 5.74, "highest_NQR_line_MHz": 1.72}, "O9": {"Vzz_1e21_V_per_m2": 11.3, "asymmetry": 0.05, "isotope": "17O", "quadrupole_coupling_size_MHz": 7.0, "highest_NQR_line_MHz": 2.1}, "O10": {"Vzz_1e21_V_per_m2": 7.85, "asymmetry": 0.23, "isotope": "17O", "quadrupole_coupling_size_MHz": 4.86, "highest_NQR_line_MHz": 1.44}, "O11": {"Vzz_1e21_V_per_m2": 9.96, "asymmetry": 0.17, "isotope": "17O", "quadrupole_coupling_size_MHz": 6.16, "highest_NQR_line_MHz": 1.84}, "O12": {"Vzz_1e21_V_per_m2": 9.28, "asymmetry": 0.03, "isotope": "17O", "quadrupole_coupling_size_MHz": 5.74, "highest_NQR_line_MHz": 1.72}, "O13": {"Vzz_1e21_V_per_m2": 9.52, "asymmetry": 0.09, "isotope": "17O", "quadrupole_coupling_size_MHz": 5.89, "highest_NQR_line_MHz": 1.77}, "O14": {"Vzz_1e21_V_per_m2": 10.7, "asymmetry": 0.39, "isotope": "17O", "quadrupole_coupling_size_MHz": 6.61, "highest_NQR_line_MHz": 1.93}}}, "structure": {"cell": {"a": 19.806, "b": 8.801, "c": 6.284, "beta": 107.25}, "sites": [["Ba", "2a", 0, 0, 0], ["Ba", "2a", 0.3643, 0, 0.3025], ["Ba", "4b", 0.0205, 0.2381, 0.5123], ["Ba", "4b", 0.1906, 0.2364, 0.1719], ["Ba", "4b", 0.3287, 0.2563, 0.7841], ["Bi", "2a", 0.1789, 0, 0.654], ["Bi", "2a", 0.514, 0, 0.0137], ["Bi", "2a", 0.6747, 0, 0.6546], ["Bi", "2a", 0.8414, 0, 0.3322], ["O", "2a", 0.0905, 0, 0.7785], ["O", "2a", 0.1115, 0, 0.3263], ["O", "2a", 0.25, 0, 0.9777], ["O", "2a", 0.2663, 0, 0.5262], ["O", "2a", 0.459, 0, 0.6763], ["O", "2a", 0.5704, 0, 0.3655], ["O", "2a", 0.6081, 0, 0.94], ["O", "2a", 0.7398, 0, 0.4317], ["O", "2a", 0.7791, 0, 0.9841], ["O", "2a", 0.8899, 0, 0.6787], ["O", "2a", 0.9431, 0, 0.3055], ["O", "4b", 0.1758, 0.2428, 0.6555], ["O", "4b", 0.331, 0.2674, 0.3357], ["O", "4b", 0.4657, 0.1975, 0.0676]], "relaxed_in": "r²SCAN", "starting_structure": "a calculated one from the Alexandria database"}, "ground_state": {"method": "r²SCAN", "program": "dft", "energy_above_hull_meV_per_atom": 10, "magnetic_order": "none"}, "notes_on_the_results": {"notes": ["By Löwdin's projections, Bi1's p orbital along the axis of Vzz holds 0.57 electrons, and the two across it 0.58 each on average; Bi3's p orbital along the axis of Vzz holds 0.53 electrons, and the two across it 0.54 each on average; Bi4's p orbital along the axis of Vzz holds 0.57 electrons, and the two across it 0.57 each on average. These counts move charge from anions to cations, so they compare only between sites with like neighbours, and to about 0.03 electron. In our tests an imbalance of under 0.2 electron followed the gradient poorly.", "Where the asymmetry is near 1, Vzz's sign and axis say little."]}, "run_times": {"this_property": ["r²SCAN single point with electric field gradients (29 atoms, 75 k-points, 800 eV cutoff): 65 s on 16 vCPUs (AMD EPYC).", "r²SCAN single point (29 atoms, 75 k-points): 29 s on 16 vCPUs (AMD EPYC).", "Together these used 25 vCPU-minutes."]}}